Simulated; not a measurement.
{"formula": "Zr2MoGa", "space_group": "P4/mmm", "property": "relaxed structure and formation energy", "method": {"name": "r²SCAN", "program": "dft", "known_error": "On alloys and other crystals with few anions or none in our tests, it missed measured formation enthalpies by 0.05 eV per atom and volumes by 1.5% on average. Its competing phases and elements may have used any of our builds. Put on one zero, their energies agreed within 0.13 meV per atom in nine of ten, but about one magnetic run in fifty ended in another state."}, "notes": ["A learned potential took the relaxation's first steps, and DFT finished it. No distortion of lower symmetry was looked for, except any that an order of spins or orbitals brings, so the crystal may be unstable against one.", "The hull is built from a list of measured and predicted phases of these elements, in the same method. Most of those were relaxed by a learned potential and then loosely by DFT, which in a few left the potential's cell as it was.", "In our tests the cohesive energies of 22 transition metals missed by 0.4 eV per atom on average, and a compound carries its elements' errors in proportion.", "The states at the Fermi level are averaged over about 0.1 eV.", "The formation energy is relative to ω-Zr (lower in r²SCAN than its usual form), bcc Mo and α-Ga.", "Our list of phases has no other structure of this formula, so none was compared."], "values": {"formation_energy_eV_per_atom": -0.368, "energy_above_hull_meV_per_atom": 68, "cohesive_energy_eV_per_atom": 5.33, "band_gap_eV": 0.0, "states_at_fermi_level_per_eV_per_atom": 0.58, "unenhanced_sommerfeld_coefficient_mJ_per_K2_per_mol_of_atoms": 1.36, "density_g_per_cm3": 7.7, "volume_Å3_per_atom": 18.77, "magnetic_order": "none", "dimensions_of_bonding": 3, "is_polar": false, "nearest_neighbours_Å": {"Zr–Mo": 2.88, "Zr–Ga": 2.93}, "neighbours": {"Zr": "4 Mo at 2.88 Å, 4 Ga at 2.93 Å and 6 Zr (1 at 3.08, 1 at 3.27 and 4 at 3.44 Å)", "Mo": "8 Zr at 2.88 Å and 2 Ga at 3.17 Å", "Ga": "8 Zr at 2.93 Å and 2 Mo at 3.17 Å"}, "shortest_distances_of_other_pairs_Å": {"Mo–Mo": 3.44, "Ga–Ga": 3.44}, "lowest_mixture_of_other_formulas": [{"formula": "Zr3Ga2", "space_group": "P4/mbm", "share_of_atoms": 0.625, "formation_energy_eV_per_atom": -0.619, "structure_is_from": "the Materials Project"}, {"formula": "ZrMo2", "space_group": "Fd-3m", "share_of_atoms": 0.375, "formation_energy_eV_per_atom": -0.13, "structure_is_from": "the Materials Project"}], "energy_above_that_mixture_meV_per_atom": 68}, "structure": {"cell": {"a": 3.44, "c": 6.343}, "sites": [["Zr", "2g", 0, 0, 0.2426], ["Mo", "1c", 0.5, 0.5, 0], ["Ga", "1d", 0.5, 0.5, 0.5]], "relaxed_in": "r²SCAN", "before_relaxation": {"source": "a calculated one from the Alexandria database", "space_group": "P4/mmm", "cell": {"a": 3.449, "c": 6.386}, "sites": [["Zr", "2g", 0, 0, 0.2429], ["Mo", "1c", 0.5, 0.5, 0], ["Ga", "1d", 0.5, 0.5, 0.5]]}}, "notes_on_the_results": {"notes": ["No lower state came from starting with parallel or opposed spins."]}, "run_times": {"relaxation_and_ground_state": ["The learned potential PET-MAD, first guess at the structure, which DFT may not use (4 atoms): 14 s on 4 vCPUs (AMD EPYC).", "r²SCAN single point, 11 runs: from 5 s (4 atoms, 400 k-points, light settings) to 20 s (8 atoms, 250 k-points, spin-polarised, light settings) on 4 vCPUs (AMD EPYC), summing to 1.8 min.", "r²SCAN relaxation (4 atoms, 486 k-points, 6 steps): 11 s on 4 vCPUs (AMD EPYC).", "r²SCAN relaxation (4 atoms, 2,744 k-points, 5 steps): 11 s on 16 vCPUs (AMD EPYC).", "r²SCAN single point with band energies (4 atoms, 576 k-points, bands at 270 k-points): 13 s on 4 vCPUs (AMD EPYC).", "Together these used 12 vCPU-minutes."]}}